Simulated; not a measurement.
{"formula": "Pb2ZnO2Cl2", "space_group": "C2/m", "property": "one free layer's structure and bands, and the energy to peel it off the crystal", "method": {"name": "r²SCAN+rVV10, with HSE06 for the gap that is marked so", "program": "dft", "known_error": "In our tests its exfoliation energies lay within the wide scatter of measurements for three crystals and 35% under the one measurement for a fourth, the gaps of 11 monolayers were on average a fifth narrower than tunnelling spectra give on a substrate (which itself narrows them), and the ionisation energies of three dichalcogenides were within 0.15 eV of the usual values on a substrate, so that with the narrow gaps their affinities came out 0.4 to 0.6 eV too large, while wide-gap BN's ionisation energy was 1.5 eV too small. Those tests were all without HSE06."}, "notes": ["Here k is in the reciprocal vectors of the layer's cell.", "The layer's other figures leave out spin–orbit coupling.", "The layer was relaxed with about 14 Å of vacuum between its images, keeping its symmetry, and wasn't tested for distortions or unstable vibrations. Its cell is converged to about 0.3% by its stress, with any steps made between relaxations in fixed cells.", "The space group and the ground state are the bulk crystal's, as are the sizes of the errors in the later notes, though their warnings about the method hold for the layer too.", "The remaining notes are on the crystal's structure and ground state.", "The gap in r²SCAN+rVV10 is typically 20 to 30% too narrow, by our tests.", "With spin–orbit coupling a gap in r²SCAN+rVV10 is usually too narrow, so it needn't be nearer the real one than the gap without."], "caution": "Some of these results are doubtful; see the notes after them.", "values": {"exfoliation_energy_meV_per_Å2": 24.9, "exfoliation_energy_meV_per_atom": 77, "layer_band_gap_eV": 3.76, "layer_gap_is_direct": null, "layer_least_direct_gap_eV": 3.85, "layer_least_direct_gap_at": "k = (0, 0.5)", "layer_band_gap_hse06_eV": 4.36, "layer_band_gap_with_spin_orbit_eV": 3.5, "layer_ionisation_energy_eV": 6.09, "layer_electron_affinity_eV": 2.33, "layer_magnetic_order": "none", "layer_thickness_between_outermost_nuclei_Å": 3.61, "layer_strain_when_freed_percent": {"least": -0.9, "greatest": -0.4}, "layer_spacing_in_the_crystal_Å": 6.37, "shortest_contact_between_layers_Å": 3.53}, "structure": {"free_layer": {"layer_group_in_its_standard_setting": "c2/m11", "cell": {"a": 3.753, "b": 6.006, "gamma": 108.21}, "columns": ["element", "x", "y", "height_Å"], "atoms": [["Pb", 0.2316, 0.4631, -1.558], ["Pb", 0.7684, 0.5369, 1.558], ["Zn", 0.5, 0.0, 0.0], ["O", 0.6633, 0.3265, -0.401], ["O", 0.3367, 0.6735, 0.401], ["Cl", 0.9616, 0.9231, -1.805], ["Cl", 0.0385, 0.0769, 1.805]], "relaxed_in": "r²SCAN+rVV10"}, "bulk_crystal": {"cell": {"a": 11.461, "b": 3.786, "c": 7.493, "beta": 121.8}, "sites": [["Pb", "4i", 0.1871, 0, 0.7551], ["Zn", "2a", 0, 0, 0], ["O", "4i", 0.1821, 0, 0.063], ["Cl", "4i", 0.4378, 0, 0.7089]], "relaxed_in": "r²SCAN+rVV10", "starting_structure": "a calculated one, made by putting other elements into a structure from the Materials Project or the Crystallography Open Database and relaxing it with the learned potential PET-OMat"}}, "ground_state": {"method": "r²SCAN+rVV10", "program": "dft", "energy_above_hull_meV_per_atom": 6, "magnetic_order": "none"}, "notes_on_the_results": {"notes": ["The layer's gap comes out indirect, with its valence top at k = (0, 0.5) and its conduction bottom at a point near k = (0.47, −0.24), but by under 0.1 eV, too little for the method to settle.", "In HSE06, by the DFT code, at the same positions and without spin–orbit coupling, the layer's gap is 4.36 eV, direct or nearly so. The crystal's gap in HSE06 is 3.53 eV.", "In the DFT code's r²SCAN+rVV10, the layer's gap is 3.50 eV with spin–orbit coupling and 3.76 eV without.", "The shortest contact between the crystal's layers is Pb–Cl, which may be partly a chemical bond, unlike those in the van der Waals crystals of our tests."]}, "run_times": {"this_property": ["r²SCAN+rVV10 single point, 9 runs (7 atoms): from 9 s (36 k-points, cell with vacuum) to 14 s (180 k-points) on 4 vCPUs (Intel Xeon), summing to 98 s.", "r²SCAN+rVV10 single point (7 atoms, 180 k-points): 4 s on 16 vCPUs (AMD EPYC).", "r²SCAN+rVV10 relaxation in a fixed cell, 4 runs (7 atoms, 36 k-points, cell with vacuum): from 10 s to 21 s (both of those: 5 steps) on 4 vCPUs, summing to 63 s.", "r²SCAN+rVV10 single point with band energies, 4 runs (7 atoms, cell with vacuum): from 6 s (36 k-points, bands at 48 k-points) to 13 s (24 k-points, bands at 52 k-points) on 16 vCPUs, summing to 36 s.", "r²SCAN+rVV10 single point with band energies, 2 runs (7 atoms, cell with vacuum): 23 s (24 k-points, bands at 30 k-points) and 27 s (36 k-points, bands at 45 k-points) on 4 vCPUs (Intel Xeon).", "HSE06 single point with band energies, 2 runs (7 atoms, bands at 3 k-points): 17 s (15 k-points, cell with vacuum) and 20 s (72 k-points) on 16 vCPUs (Intel Xeon).", "r²SCAN+rVV10+SOC single point with band energies, 2 runs (7 atoms, 24 k-points, cell with vacuum): 7 s (bands at 11 k-points) and 14 s (with a search for the band edges over many further k-points) on 16 vCPUs.", "Together these used 40 vCPU-minutes."]}}